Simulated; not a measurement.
{"formula": "CaNi7O12", "space_group": "Im-3", "property": "Bader charges", "method": {"name": "r²SCAN+U (U = 2.4 eV on Ni), with Bader's analysis of the density", "program": "our DFT code", "known_error": "In our tests on over 100 crystals, our DFT code's and VASP's mean charges of an element differed by 0.01 e in the median, and by about 0.3 e at most, in perchlorates, where our DFT code's match a calculation with all the electrons."}, "notes": ["A Bader charge is not an oxidation state: in a salt it's usually smaller, and in an alloy it also counts how the atoms share the space.", "Our own script averages the atoms' charges, and gives any maximum of the density on a bond between two like atoms of a non-metal or metalloid to those atoms.", "Electrons between the atoms, as in an electride, count as an atom's unless the density has a maximum there.", "The remaining notes are on the crystal's structure and ground state.", "r²SCAN+U can choose the wrong magnetic order, or give one to a crystal that really has none."], "caution": "The crystal's structure or ground state is in some doubt; see the notes after the results.", "values": {"mean_charges_e": {"Ca": 1.62, "Ni": 1.49, "O": -1.01}, "mean_basin_volumes_Å3": {"Ca": 10.7, "Ni": 7.5, "O": 10.0}}, "structure": {"cell": {"a": 7.161}, "sites": [["Ca", "2a", 0, 0, 0], ["Ni", "6b", 0, 0.5, 0.5], ["Ni", "8c", 0.25, 0.25, 0.25], ["O", "24g", 0, 0.1789, 0.3116]], "relaxed_in": "r²SCAN+U (U = 2.4 eV on Ni)", "starting_structure": "a calculated one from the Open Quantum Materials Database"}, "ground_state": {"method": "r²SCAN+U", "program": "our DFT code", "energy_above_hull_meV_per_atom": 72, "magnetic_order": "ferromagnetic"}, "notes_on_the_results": {"notes": ["The remaining notes are on the crystal's structure and ground state.", "The Ni ions lie on a symmetry axis and, by a rough count from the net moment, may have their d level partly filled, and no run started from a Jahn–Teller distortion that alternates from ion to ion. So r²SCAN+U could have missed a gap that needs such a distortion, or an order of the orbitals or charges.", "The crystal comes out as a metal with its U, which suits insulators: a U favours moments, and an order of charges or orbitals that would open a gap can be missed."]}, "run_times": {"this_property": ["Our DFT code, r²SCAN+U single point with Bader charges (20 atoms, 8×8×8 k-mesh, spin-polarised): 27 s on 16 vCPUs (AMD EPYC)."]}}